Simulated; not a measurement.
{"formula": "GeSi3", "space_group": "P-4m2", "property": "shifts of the vibrations at Γ with pressure", "method": {"name": "harmonic modes at Γ, from force constants by perturbation theory in r²SCAN, in cells with 2% less and more volume, with the shape and atoms relaxed", "program": "The DFT code, with our own scripts for the modes and their slopes", "known_error": "In our tests on 14 insulators without moments, half of 62 measured slopes, all under 10 cm⁻¹ per GPa, were met within 0.4, and nine in ten within 1.1."}, "notes": ["A Grüneisen parameter is −d ln ν/d ln V, and a slope is that times the frequency over the bulk modulus, both at zero pressure and 0 K.", "In our tests, two codes' Grüneisen parameters differed by up to 0.15 for lines above 170 cm⁻¹, and mostly by up to 0.4 for those from 90 to 150, and none under 90 was compared. For a line near 90 cm⁻¹ that pressure softens fast, they were −5.9 and −4.4.", "Polar modes are taken at their transverse frequencies."], "values": {"highest_mode_slope_cm-1_per_GPa": 6.1, "highest_mode_gruneisen_parameter": 1.12, "least_gruneisen_parameter_of_modes_from_50_cm-1": -1.4, "modes": [{"frequency_cm-1": 134, "symmetry": "E", "allowed_in": "Raman and infrared", "gruneisen_parameter": -1.4, "slope_cm-1_per_GPa": -2.0, "kinetic_energy_and_motion": "Si 71%, Ge 29%"}, {"frequency_cm-1": 310, "symmetry": "B2", "allowed_in": "Raman and infrared", "gruneisen_parameter": 1.0, "slope_cm-1_per_GPa": 3.4, "kinetic_energy_and_motion": "Ge 51%, Si 49%"}, {"frequency_cm-1": 391, "symmetry": "E", "allowed_in": "Raman and infrared", "gruneisen_parameter": 1.33, "slope_cm-1_per_GPa": 5.7, "kinetic_energy_and_motion": "Si 76%, Ge 24%; stretches Ge–Si"}, {"frequency_cm-1": 411, "symmetry": "A1", "allowed_in": "Raman", "gruneisen_parameter": 1.02, "slope_cm-1_per_GPa": 4.6, "kinetic_energy_and_motion": "Si 100%"}, {"frequency_cm-1": 488, "symmetry": "B2", "allowed_in": "Raman and infrared", "gruneisen_parameter": 0.97, "slope_cm-1_per_GPa": 5.2, "kinetic_energy_and_motion": "Si 97%; stretches Si–Si"}, {"frequency_cm-1": 495, "symmetry": "E", "allowed_in": "Raman and infrared", "gruneisen_parameter": 1.12, "slope_cm-1_per_GPa": 6.1, "kinetic_energy_and_motion": "Si 98%; stretches Si–Si"}], "bulk_modulus_GPa": 91, "percent_change_of_axes_for_1_percent_of_volume": {"a": 0.34, "c": 0.33}}, "structure": {"cell": {"a": 3.885, "c": 5.493}, "sites": [["Ge", "1a", 0, 0, 0], ["Si", "1c", 0.5, 0.5, 0.5], ["Si", "2g", 0, 0.5, 0.2549]], "relaxed_in": "r²SCAN", "starting_structure": "an ordered model of a disordered alloy, made by putting other elements into a structure from the Materials Project or the Crystallography Open Database and relaxing it with the learned potential PET-OMat"}, "ground_state": {"method": "r²SCAN", "program": "dft", "energy_above_hull_meV_per_atom": 8, "magnetic_order": "none"}, "notes_on_the_results": {"notes": ["A separate calculation of its harmonic spectrum, by frozen waves, found no imaginary mode at its own wavevectors.", "The remaining notes are on the crystal's structure and ground state.", "At its size, the gap in r²SCAN is typically 20 to 40% too narrow, by our tests, and can be under half the real one."]}, "run_times": {"this_property": ["r²SCAN relaxation in a fixed cell, 5 runs (4 atoms, 490 k-points): from 5 s (1 step) to 9 s (2 steps) on 4 vCPUs (AMD EPYC), summing to 37 s.", "r²SCAN DFPT Γ-point phonons with their ground state, 3 runs (4 atoms, 256 k-points): 13 to 14 s each on 4 vCPUs (AMD EPYC), summing to 40 s.", "Together these used 5.1 vCPU-minutes."]}}